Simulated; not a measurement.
{"material": "amorphous La₀.₈Zr₀.₂O₁.₆ on 4H-SiC", "family": "amorphous insulators on GaN and silicon carbide", "design": {"channel": "4H-SiC", "host": "La", "guest": "Zr", "share": 0.2, "nitrogen": 0}, "what": "one periodic stack of amorphous La₀.₈Zr₀.₂O₁.₆ and 4H-SiC(0001), with two interfaces", "formula": "La28Zr7C120H24O68Si120", "method": "Quenched from the melt with the learned potential PET-MAD, and partly relaxed in r²SCAN with the channel's inner planes held. The barriers use this stack's line-up, HSE06 edges for the channel, and dielectric-dependent PBE0 edges for the vibrating glass. The channel is two mirrored halves, whose backs are capped with hydrogen and face each other across a gap.", "check_against_measurements": {"summary": "Barriers for holes were compared with 18 photoemission values from three groups, mostly of simple oxides on GaN. A change of insulator within one group's values was 0.63 eV off, against 1.03 eV for predicting no change, but among the metal oxides alone it was hardly better than predicting no change. Barriers for electrons failed the same check (1.6 eV off, no better than no change), and oxynitrides, the interface's own dipole and the other properties are unchecked.", "properties": {"barrier for holes": {"bar": "missed, with an error in a change of 0.63 eV, where 0.5 was allowed and predicting no change gives 1.03", "least_change_taken_as_resolved": "0.65 eV"}}, "failed": {"barrier for electrons": "an error in a change of 1.63 eV, against a bar of 0.50 and 1.60 for predicting no change"}}, "known_limit": "Against 12 measured cases on GaN and SiC, ten of this method's conduction edges were within about 0.8 eV, as often high as low. MgO's was about 3 eV too low, and that of an oxide of Al and Ti 1.5 eV too high. So a change in the barrier for electrons between insulators was no better than predicting none.", "caveats": ["By our own rule, a cell is partly crystallised if its cations' strongest Bragg peak is over half a perfect crystal's. Glassy ones have 0.15 to 0.4 of it, and some lie between.", "The hybrid's gaps of these glasses can miss those of real films by about 2 eV either way. Silica's is 9.9 eV against a measured 8.9 (Afanas'ev and Stesmans, 2000), and MgO's barriers on GaN are 2.3 eV for holes and 0.1 for electrons, against a measured 1.2 and 2.8 (Supardan and colleagues, 2019)."], "caution": "Some of these results are doubtful; see the notes after them.", "quench_ps": 13.8, "partly_crystallised": false, "strongest_bragg_peak_of_the_cations": 0.453, "barriers_ev": {"electrons": 0.424, "holes": 1.914}, "r2scan_gap_at_one_k_point_ev": 1.166, "largest_force_left_ev_angstrom": 0.108, "structure_from_learned_potential": {"lattice_angstrom": [[9.228, 5.328, 0.0], [-9.228, 5.328, 0.0], [0.0, 0.0, 46.305]], "sites_fractional": [["Si", 0.0035, 0.5075, 0.5906], ["Si", 0.1701, 0.8358, 0.5923], ["Si", 0.9986, 0.003, 0.5937], ["Si", 0.1636, 0.3369, 0.5924], ["Si", 0.3335, 0.6692, 0.5897], ["Si", 0.3356, 0.1704, 0.5941], ["Si", 0.4984, 0.5052, 0.5927], ["Si", 0.6692, 0.8342, 0.5921], ["Si", 0.5034, 0.0034, 0.5907], ["Si", 0.6691, 0.3376, 0.5919], ["Si", 0.8307, 0.6668, 0.5931], ["Si", 0.8349, 0.1713, 0.5922], ["C", 0.1695, 0.6723, 0.5768], ["C", 0.3355, 0.0042, 0.5787], ["C", 0.1677, 0.169, 0.5798], ["C", 0.332, 0.5012, 0.5779], ["C", 0.5033, 0.8365, 0.5781], ["C", 0.4999, 0.337, 0.5793], ["C", 0.6662, 0.6679, 0.578], ["C", 0.8338, 0.0028, 0.5786], ["C", 0.6681, 0.1701, 0.5778], ["C", 0.8338, 0.5034, 0.578], ["C", 0.0005, 0.8352, 0.5797], ["C", 0.9995, 0.337, 0.5777], ["Si", 0.1674, 0.6676, 0.5368], ["Si", 0.3335, 0.0011, 0.5378], ["Si", 0.1669, 0.1668, 0.5384], ["Si", 0.333, 0.5001, 0.5374], ["Si", 0.5003, 0.8334, 0.5373], ["Si", 0.4996, 0.3338, 0.5381], ["Si", 0.6667, 0.6667, 0.5377], ["Si", 0.8336, 0.0004, 0.5379], ["Si", 0.6671, 0.1673, 0.5374], ["Si", 0.8331, 0.5006, 0.5376], ["Si", 0.9998, 0.8336, 0.5383], ["Si", 0.9997, 0.3336, 0.5375], ["C", 0.1667, 0.5, 0.524], ["C", 0.3333, 0.8333, 0.524], ["C", 0.1667, 1.0, 0.524], ["C", 0.3333, 0.3333, 0.524], ["C", 0.5, 0.6667, 0.524], ["C", 0.5, 0.1667, 0.524], ["C", 0.6667, 0.5, 0.524], ["C", 0.8333, 0.8333, 0.524], ["C", 0.6667, 1.0, 0.524], ["C", 0.8333, 0.3333, 0.524], ["C", 0.0, 0.6667, 0.524], ["C", 0.0, 0.1667, 0.524], ["Si", 0.1667, 0.5, 0.4831], ["Si", 0.3333, 0.8333, 0.4831], ["Si", 0.1667, 1.0, 0.4831], ["Si", 0.3333, 0.3333, 0.4831], ["Si", 0.5, 0.6667, 0.4831], ["Si", 0.5, 0.1667, 0.4831], ["Si", 0.6667, 0.5, 0.4831], ["Si", 0.8333, 0.8333, 0.4831], ["Si", 0.6667, 1.0, 0.4831], ["Si", 0.8333, 0.3333, 0.4831], ["Si", 0.0, 0.6667, 0.4831], ["Si", 0.0, 0.1667, 0.4831], ["C", 0.1667, 0.6667, 0.4695], ["C", 0.3333, 0.0, 0.4695], ["C", 0.1667, 0.1667, 0.4695], ["C", 0.3333, 0.5, 0.4695], ["C", 0.5, 0.8333, 0.4695], ["C", 0.5, 0.3333, 0.4695], ["C", 0.6667, 0.6667, 0.4695], ["C", 0.8333, 0.0, 0.4695], ["C", 0.6667, 0.1667, 0.4695], ["C", 0.8333, 0.5, 0.4695], ["C", 0.0, 0.8333, 0.4695], ["C", 0.0, 0.3333, 0.4695], ["Si", 0.1667, 0.6667, 0.4287], ["Si", 0.3333, 0.0, 0.4287], ["Si", 0.1667, 0.1667, 0.4287], ["Si", 0.3333, 0.5, 0.4287], ["Si", 0.5, 0.8333, 0.4287], ["Si", 0.5, 0.3333, 0.4287], ["Si", 0.6667, 0.6667, 0.4287], ["Si", 0.8333, 0.0, 0.4287], ["Si", 0.6667, 0.1667, 0.4287], ["Si", 0.8333, 0.5, 0.4287], ["Si", 0.0, 0.8333, 0.4287], ["Si", 0.0, 0.3333, 0.4287], ["C", 1.0, 0.5, 0.4152], ["C", 0.1667, 0.8333, 0.4152], ["C", 0.0, 0.0, 0.4152], ["C", 0.1667, 0.3333, 0.4152], ["C", 0.3333, 0.6667, 0.4152], ["C", 0.3333, 0.1667, 0.4152], ["C", 0.5, 0.5, 0.4152], ["C", 0.6667, 0.8333, 0.4152], ["C", 0.5, 1.0, 0.4152], ["C", 0.6667, 0.3333, 0.4152], ["C", 0.8333, 0.6667, 0.4152], ["C", 0.8333, 0.1667, 0.4152], ["Si", 1.0, 0.5, 0.3743], ["Si", 0.1667, 0.8333, 0.3743], ["Si", 0.0, 0.0, 0.3743], ["Si", 0.1667, 0.3333, 0.3743], ["Si", 0.3333, 0.6667, 0.3743], ["Si", 0.3333, 0.1667, 0.3743], ["Si", 0.5, 0.5, 0.3743], ["Si", 0.6667, 0.8333, 0.3743], ["Si", 0.5, 1.0, 0.3743], ["Si", 0.6667, 0.3333, 0.3743], ["Si", 0.8333, 0.6667, 0.3743], ["Si", 0.8333, 0.1667, 0.3743], ["C", 0.1667, 0.6667, 0.3607], ["C", 0.3333, 0.0, 0.3607], ["C", 0.1667, 0.1667, 0.3607], ["C", 0.3333, 0.5, 0.3607], ["C", 0.5, 0.8333, 0.3607], ["C", 0.5, 0.3333, 0.3607], ["C", 0.6667, 0.6667, 0.3607], ["C", 0.8333, 0.0, 0.3607], ["C", 0.6667, 0.1667, 0.3607], ["C", 0.8333, 0.5, 0.3607], ["C", 0.0, 0.8333, 0.3607], ["C", 0.0, 0.3333, 0.3607], ["H", 0.1667, 0.6667, 0.3376], ["H", 0.3333, 0.0, 0.3376], ["H", 0.1667, 0.1667, 0.3376], ["H", 0.3333, 0.5, 0.3376], ["H", 0.5, 0.8333, 0.3376], ["H", 0.5, 0.3333, 0.3376], ["H", 0.6667, 0.6667, 0.3376], ["H", 0.8333, 0.0, 0.3376], ["H", 0.6667, 0.1667, 0.3376], ["H", 0.8333, 0.5, 0.3376], ["H", 0.0, 0.8333, 0.3376], ["H", 0.0, 0.3333, 0.3376], ["Si", 0.0141, 0.5008, 0.0013], ["Si", 0.1637, 0.8329, 0.001], ["Si", 0.9938, 0.9934, 0.0009], ["Si", 0.1611, 0.3236, 0.9989], ["Si", 0.3348, 0.6731, 0.999], ["Si", 0.3271, 0.162, 0.9995], ["Si", 0.497, 0.4979, 0.997], ["Si", 0.6674, 0.8335, 0.9987], ["Si", 0.4972, 0.9982, 0.9998], ["Si", 0.6616, 0.3277, 0.0002], ["Si", 0.8354, 0.66, 0.9989], ["Si", 0.8323, 0.1695, 0.9997], ["C", 0.1711, 0.671, 0.0146], ["C", 0.332, 0.9994, 0.0136], ["C", 0.1629, 0.1615, 0.0138], ["C", 0.3299, 0.499, 0.0107], ["C", 0.5015, 0.8336, 0.0131], ["C", 0.4958, 0.332, 0.0124], ["C", 0.6664, 0.6636, 0.0115], ["C", 0.8305, 0.0002, 0.0132], ["C", 0.6635, 0.1637, 0.0136], ["C", 0.8361, 0.4942, 0.0125], ["C", 0.996, 0.8285, 0.0139], ["C", 0.0009, 0.3295, 0.0141], ["Si", 0.1679, 0.6677, 0.0549], ["Si", 0.3333, 0.0002, 0.0544], ["Si", 0.1661, 0.166, 0.0544], ["Si", 0.3328, 0.5, 0.0533], ["Si", 0.5003, 0.8333, 0.0541], ["Si", 0.4991, 0.3334, 0.0538], ["Si", 0.6664, 0.666, 0.0534], ["Si", 0.8325, 0.0001, 0.0542], ["Si", 0.6661, 0.166, 0.0544], ["Si", 0.8338, 0.499, 0.0539], ["Si", 0.999, 0.8322, 0.0545], ["Si", 0.0002, 0.3323, 0.0546], ["C", 0.1667, 0.5, 0.0679], ["C", 0.3333, 0.8333, 0.0679], ["C", 0.1667, 1.0, 0.0679], ["C", 0.3333, 0.3333, 0.0679], ["C", 0.5, 0.6667, 0.0679], ["C", 0.5, 0.1667, 0.0679], ["C", 0.6667, 0.5, 0.0679], ["C", 0.8333, 0.8333, 0.0679], ["C", 0.6667, 1.0, 0.0679], ["C", 0.8333, 0.3333, 0.0679], ["C", 0.0, 0.6667, 0.0679], ["C", 0.0, 0.1667, 0.0679], ["Si", 0.1667, 0.5, 0.1088], ["Si", 0.3333, 0.8333, 0.1088], ["Si", 0.1667, 1.0, 0.1088], ["Si", 0.3333, 0.3333, 0.1088], ["Si", 0.5, 0.6667, 0.1088], ["Si", 0.5, 0.1667, 0.1088], ["Si", 0.6667, 0.5, 0.1088], ["Si", 0.8333, 0.8333, 0.1088], ["Si", 0.6667, 1.0, 0.1088], ["Si", 0.8333, 0.3333, 0.1088], ["Si", 0.0, 0.6667, 0.1088], ["Si", 0.0, 0.1667, 0.1088], ["C", 0.1667, 0.6667, 0.1224], ["C", 0.3333, 0.0, 0.1224], ["C", 0.1667, 0.1667, 0.1224], ["C", 0.3333, 0.5, 0.1224], ["C", 0.5, 0.8333, 0.1224], ["C", 0.5, 0.3333, 0.1224], ["C", 0.6667, 0.6667, 0.1224], ["C", 0.8333, 0.0, 0.1224], ["C", 0.6667, 0.1667, 0.1224], ["C", 0.8333, 0.5, 0.1224], ["C", 0.0, 0.8333, 0.1224], ["C", 0.0, 0.3333, 0.1224], ["Si", 0.1667, 0.6667, 0.1631], ["Si", 0.3333, 0.0, 0.1631], ["Si", 0.1667, 0.1667, 0.1631], ["Si", 0.3333, 0.5, 0.1631], ["Si", 0.5, 0.8333, 0.1631], ["Si", 0.5, 0.3333, 0.1631], ["Si", 0.6667, 0.6667, 0.1631], ["Si", 0.8333, 0.0, 0.1631], ["Si", 0.6667, 0.1667, 0.1631], ["Si", 0.8333, 0.5, 0.1631], ["Si", 0.0, 0.8333, 0.1631], ["Si", 0.0, 0.3333, 0.1631], ["C", 1.0, 0.5, 0.1766], ["C", 0.1667, 0.8333, 0.1766], ["C", 0.0, 0.0, 0.1766], ["C", 0.1667, 0.3333, 0.1766], ["C", 0.3333, 0.6667, 0.1766], ["C", 0.3333, 0.1667, 0.1766], ["C", 0.5, 0.5, 0.1766], ["C", 0.6667, 0.8333, 0.1766], ["C", 0.5, 1.0, 0.1766], ["C", 0.6667, 0.3333, 0.1766], ["C", 0.8333, 0.6667, 0.1766], ["C", 0.8333, 0.1667, 0.1766], ["Si", 1.0, 0.5, 0.2175], ["Si", 0.1667, 0.8333, 0.2175], ["Si", 0.0, 0.0, 0.2175], ["Si", 0.1667, 0.3333, 0.2175], ["Si", 0.3333, 0.6667, 0.2175], ["Si", 0.3333, 0.1667, 0.2175], ["Si", 0.5, 0.5, 0.2175], ["Si", 0.6667, 0.8333, 0.2175], ["Si", 0.5, 1.0, 0.2175], ["Si", 0.6667, 0.3333, 0.2175], ["Si", 0.8333, 0.6667, 0.2175], ["Si", 0.8333, 0.1667, 0.2175], ["C", 0.1667, 0.6667, 0.2311], ["C", 0.3333, 0.0, 0.2311], ["C", 0.1667, 0.1667, 0.2311], ["C", 0.3333, 0.5, 0.2311], ["C", 0.5, 0.8333, 0.2311], ["C", 0.5, 0.3333, 0.2311], ["C", 0.6667, 0.6667, 0.2311], ["C", 0.8333, 0.0, 0.2311], ["C", 0.6667, 0.1667, 0.2311], ["C", 0.8333, 0.5, 0.2311], ["C", 0.0, 0.8333, 0.2311], ["C", 0.0, 0.3333, 0.2311], ["H", 0.1667, 0.6667, 0.2542], ["H", 0.3333, 0.0, 0.2542], ["H", 0.1667, 0.1667, 0.2542], ["H", 0.3333, 0.5, 0.2542], ["H", 0.5, 0.8333, 0.2542], ["H", 0.5, 0.3333, 0.2542], ["H", 0.6667, 0.6667, 0.2542], ["H", 0.8333, 0.0, 0.2542], ["H", 0.6667, 0.1667, 0.2542], ["H", 0.8333, 0.5, 0.2542], ["H", 0.0, 0.8333, 0.2542], ["H", 0.0, 0.3333, 0.2542], ["O", 0.0896, 0.398, 0.7646], ["Zr", 0.2624, 0.4237, 0.7915], ["La", 0.2781, 0.4969, 0.9308], ["O", 0.4946, 0.2536, 0.866], ["La", 0.1171, 0.9472, 0.6629], ["La", 0.7822, 0.0688, 0.8132], ["O", 0.7606, 0.2357, 0.7796], ["La", 0.4811, 0.3945, 0.7279], ["O", 0.1636, 0.8332, 0.9656], ["O", 0.8446, 0.8032, 0.6823], ["O", 0.2438, 0.1562, 0.6995], ["La", 0.9437, 0.3901, 0.6619], ["O", 0.123, 0.3949, 0.8804], ["O", 0.8289, 0.1864, 0.9644], ["O", 0.3508, 0.7608, 0.8499], ["O", 0.8367, 0.1766, 0.6271], ["O", 0.2038, 0.6733, 0.9069], ["O", 0.1706, 0.5227, 0.8187], ["O", 0.9927, 0.0045, 0.6288], ["O", 0.6676, 0.3285, 0.6269], ["La", 0.3258, 0.7882, 0.7926], ["O", 0.4917, 0.4976, 0.9609], ["O", 0.76, 0.7011, 0.8741], ["Zr", 0.915, 0.2029, 0.8755], ["O", 0.1642, 0.9783, 0.9115], ["O", 0.5557, 0.7637, 0.6797], ["O", 0.0741, 0.6781, 0.7682], ["Zr", 0.1217, 0.1117, 0.9363], ["O", 0.6753, 0.6285, 0.7452], ["La", 0.6847, 0.0218, 0.9313], ["O", 0.4308, 0.3762, 0.7782], ["O", 0.2013, 0.5449, 0.6766], ["La", 0.0794, 0.9658, 0.7959], ["O", 0.1364, 0.1971, 0.7891], ["O", 0.8408, 0.6441, 0.9636], ["O", 0.0183, 0.5326, 0.6247], ["O", 0.5337, 0.0033, 0.8133], ["O", 0.1577, 0.3445, 0.627], ["La", 0.7551, 0.2282, 0.7287], ["Zr", 0.1626, 0.5901, 0.8627], ["Zr", 0.5282, 0.1604, 0.6533], ["O", 0.3456, 0.1684, 0.63], ["O", 0.4531, 0.994, 0.91], ["Zr", 0.6644, 0.6585, 0.657], ["O", 0.9136, 0.4662, 0.714], ["O", 0.6686, 0.8275, 0.6273], ["O", 0.9851, 0.9824, 0.9658], ["O", 0.3411, 0.6985, 0.9628], ["O", 0.6703, 0.8396, 0.9631], ["O", 0.5305, 0.206, 0.7399], ["La", 0.9452, 0.4663, 0.7978], ["O", 0.7971, 0.8571, 0.8051], ["O", 0.5098, 0.0032, 0.6265], ["La", 0.2787, 0.2736, 0.8596], ["O", 0.4929, 0.666, 0.9052], ["O", 0.8632, 0.2915, 0.8412], ["La", 0.427, 0.0088, 0.8604], ["O", 0.1846, 0.8373, 0.6274], ["La", 0.6908, 0.6673, 0.9312], ["La", 0.5289, 0.2108, 0.7915], ["O", 0.4092, 0.4863, 0.832], ["La", 0.5671, 0.7375, 0.861], ["Zr", 0.2974, 0.8369, 0.9369], ["La", 0.7984, 0.0141, 0.665], ["La", 0.2972, 0.982, 0.728], ["O", 0.004, 0.2207, 0.6855], ["La", 0.7422, 0.4505, 0.8634], ["O", 0.1245, 0.7774, 0.698], ["O", 0.9529, 0.0748, 0.908], ["La", 0.8645, 0.4344, 0.9394], ["O", 0.5615, 0.478, 0.6812], ["O", 0.7096, 0.9971, 0.8653], ["O", 0.3846, 0.8175, 0.7383], ["O", 0.7149, 0.4569, 0.8115], ["O", 0.0552, 0.5064, 0.9671], ["O", 0.3772, 0.9976, 0.677], ["O", 0.3097, 0.1522, 0.9639], ["La", 0.2838, 0.3703, 0.6672], ["O", 0.3045, 0.9961, 0.7802], ["La", 0.48, 0.241, 0.9263], ["La", 0.6273, 0.6073, 0.7956], ["O", 0.4147, 0.6317, 0.7767], ["La", 0.171, 0.5721, 0.7272], ["La", 0.9163, 0.7011, 0.725], ["O", 0.0535, 0.9463, 0.7443], ["La", 0.5875, 0.7909, 0.7294], ["O", 0.6506, 0.317, 0.9648], ["O", 0.8108, 0.6587, 0.628], ["O", 0.2103, 0.0083, 0.8437], ["O", 0.7956, 0.2537, 0.9033], ["O", 0.1528, 0.2989, 0.9633], ["O", 0.4877, 0.9929, 0.964], ["La", 0.998, 0.9068, 0.8737], ["O", 0.0107, 0.1144, 0.849], ["O", 0.4913, 0.5173, 0.6278], ["O", 0.0004, 0.6189, 0.8533], ["O", 0.692, 0.1848, 0.6784], ["La", 0.3351, 0.77, 0.6576], ["O", 0.6855, 0.4598, 0.9117], ["La", 0.0699, 0.1723, 0.7311], ["O", 0.7786, 0.0201, 0.7245], ["O", 0.284, 0.4209, 0.7212], ["O", 0.2915, 0.2892, 0.9106]]}, "structure_after_r2scan": {"lattice_angstrom": [[9.228, 5.328, 0.0], [-9.228, 5.328, 0.0], [0.0, 0.0, 46.305]], "sites_fractional": [["Si", 0.0022, 0.5049, 0.591], ["Si", 0.1705, 0.8371, 0.5927], ["Si", 0.9987, 0.0028, 0.594], ["Si", 0.1618, 0.3347, 0.5928], ["Si", 0.3331, 0.6666, 0.583], ["Si", 0.3356, 0.1704, 0.5944], ["Si", 0.5001, 0.505, 0.5929], ["Si", 0.6711, 0.8335, 0.5924], ["Si", 0.5026, 0.004, 0.5913], ["Si", 0.6692, 0.337, 0.5922], ["Si", 0.8311, 0.6659, 0.5933], ["Si", 0.8349, 0.1709, 0.5924], ["C", 0.169, 0.6715, 0.5771], ["C", 0.3355, 0.004, 0.5789], ["C", 0.1677, 0.1688, 0.58], ["C", 0.332, 0.4992, 0.578], ["C", 0.5023, 0.8352, 0.5789], ["C", 0.5004, 0.337, 0.5797], ["C", 0.6667, 0.6676, 0.5781], ["C", 0.8337, 0.0025, 0.5788], ["C", 0.6676, 0.169, 0.5781], ["C", 0.8342, 0.5026, 0.5783], ["C", 0.0007, 0.8347, 0.5801], ["C", 0.9996, 0.3364, 0.5779], ["Si", 0.1663, 0.6674, 0.5362], ["Si", 0.3336, 0.0017, 0.538], ["Si", 0.1666, 0.1665, 0.5386], ["Si", 0.3328, 0.4986, 0.5366], ["Si", 0.501, 0.8341, 0.5366], ["Si", 0.5001, 0.3339, 0.5383], ["Si", 0.6674, 0.6665, 0.5378], ["Si", 0.834, 0.0003, 0.538], ["Si", 0.6669, 0.1676, 0.5376], ["Si", 0.8327, 0.4999, 0.5378], ["Si", 1.0, 0.8339, 0.5385], ["Si", 0.9991, 0.3329, 0.5376], ["C", 0.1667, 0.5, 0.524], ["C", 0.3333, 0.8333, 0.524], ["C", 0.1667, 1.0, 0.524], ["C", 0.3333, 0.3333, 0.524], ["C", 0.5, 0.6667, 0.524], ["C", 0.5, 0.1667, 0.524], ["C", 0.6667, 0.5, 0.524], ["C", 0.8333, 0.8333, 0.524], ["C", 0.6667, 1.0, 0.524], ["C", 0.8333, 0.3333, 0.524], ["C", 0.0, 0.6667, 0.524], ["C", 0.0, 0.1667, 0.524], ["Si", 0.1667, 0.5, 0.4831], ["Si", 0.3333, 0.8333, 0.4831], ["Si", 0.1667, 1.0, 0.4831], ["Si", 0.3333, 0.3333, 0.4831], ["Si", 0.5, 0.6667, 0.4831], ["Si", 0.5, 0.1667, 0.4831], ["Si", 0.6667, 0.5, 0.4831], ["Si", 0.8333, 0.8333, 0.4831], ["Si", 0.6667, 1.0, 0.4831], ["Si", 0.8333, 0.3333, 0.4831], ["Si", 0.0, 0.6667, 0.4831], ["Si", 0.0, 0.1667, 0.4831], ["C", 0.1667, 0.6667, 0.4695], ["C", 0.3333, 0.0, 0.4695], ["C", 0.1667, 0.1667, 0.4695], ["C", 0.3333, 0.5, 0.4695], ["C", 0.5, 0.8333, 0.4695], ["C", 0.5, 0.3333, 0.4695], ["C", 0.6667, 0.6667, 0.4695], ["C", 0.8333, 0.0, 0.4695], ["C", 0.6667, 0.1667, 0.4695], ["C", 0.8333, 0.5, 0.4695], ["C", 0.0, 0.8333, 0.4695], ["C", 0.0, 0.3333, 0.4695], ["Si", 0.1667, 0.6667, 0.4287], ["Si", 0.3333, 0.0, 0.4287], ["Si", 0.1667, 0.1667, 0.4287], ["Si", 0.3333, 0.5, 0.4287], ["Si", 0.5, 0.8333, 0.4287], ["Si", 0.5, 0.3333, 0.4287], ["Si", 0.6667, 0.6667, 0.4287], ["Si", 0.8333, 0.0, 0.4287], ["Si", 0.6667, 0.1667, 0.4287], ["Si", 0.8333, 0.5, 0.4287], ["Si", 0.0, 0.8333, 0.4287], ["Si", 0.0, 0.3333, 0.4287], ["C", 1.0, 0.5, 0.4152], ["C", 0.1667, 0.8333, 0.4152], ["C", 0.0, 0.0, 0.4152], ["C", 0.1667, 0.3333, 0.4152], ["C", 0.3333, 0.6667, 0.4152], ["C", 0.3333, 0.1667, 0.4152], ["C", 0.5, 0.5, 0.4152], ["C", 0.6667, 0.8333, 0.4152], ["C", 0.5, 1.0, 0.4152], ["C", 0.6667, 0.3333, 0.4152], ["C", 0.8333, 0.6667, 0.4152], ["C", 0.8333, 0.1667, 0.4152], ["Si", 1.0, 0.5, 0.3743], ["Si", 0.1667, 0.8333, 0.3743], ["Si", 0.0, 0.0, 0.3743], ["Si", 0.1667, 0.3333, 0.3743], ["Si", 0.3333, 0.6667, 0.3743], ["Si", 0.3333, 0.1667, 0.3743], ["Si", 0.5, 0.5, 0.3743], ["Si", 0.6667, 0.8333, 0.3743], ["Si", 0.5, 1.0, 0.3743], ["Si", 0.6667, 0.3333, 0.3743], ["Si", 0.8333, 0.6667, 0.3743], ["Si", 0.8333, 0.1667, 0.3743], ["C", 0.1667, 0.6667, 0.3607], ["C", 0.3333, 0.0, 0.3607], ["C", 0.1667, 0.1667, 0.3607], ["C", 0.3333, 0.5, 0.3607], ["C", 0.5, 0.8333, 0.3607], ["C", 0.5, 0.3333, 0.3607], ["C", 0.6667, 0.6667, 0.3607], ["C", 0.8333, 0.0, 0.3607], ["C", 0.6667, 0.1667, 0.3607], ["C", 0.8333, 0.5, 0.3607], ["C", 0.0, 0.8333, 0.3607], ["C", 0.0, 0.3333, 0.3607], ["H", 0.1667, 0.6667, 0.3376], ["H", 0.3333, 0.0, 0.3376], ["H", 0.1667, 0.1667, 0.3376], ["H", 0.3333, 0.5, 0.3376], ["H", 0.5, 0.8333, 0.3376], ["H", 0.5, 0.3333, 0.3376], ["H", 0.6667, 0.6667, 0.3376], ["H", 0.8333, 0.0, 0.3376], ["H", 0.6667, 0.1667, 0.3376], ["H", 0.8333, 0.5, 0.3376], ["H", 0.0, 0.8333, 0.3376], ["H", 0.0, 0.3333, 0.3376], ["Si", 0.013, 0.4999, 0.0014], ["Si", 0.1642, 0.8323, 0.001], ["Si", 0.9948, 0.9937, 0.001], ["Si", 0.1609, 0.3231, 0.9993], ["Si", 0.3344, 0.6709, 0.9998], ["Si", 0.3275, 0.1616, 0.9999], ["Si", 0.4964, 0.4972, 0.9976], ["Si", 0.6679, 0.8328, 0.9991], ["Si", 0.4975, 0.9973, 1.0], ["Si", 0.6613, 0.3271, 0.0006], ["Si", 0.8355, 0.6598, 0.999], ["Si", 0.8317, 0.1683, 0.9998], ["C", 0.1704, 0.67, 0.0147], ["C", 0.3322, 0.9986, 0.0136], ["C", 0.1633, 0.1612, 0.0141], ["C", 0.3296, 0.4979, 0.0114], ["C", 0.5016, 0.8326, 0.0133], ["C", 0.4958, 0.3315, 0.0127], ["C", 0.6665, 0.6631, 0.0118], ["C", 0.8313, 0.9998, 0.0133], ["C", 0.6632, 0.163, 0.0139], ["C", 0.8357, 0.4939, 0.0127], ["C", 0.9967, 0.8283, 0.0138], ["C", 0.0005, 0.3289, 0.0142], ["Si", 0.1676, 0.6676, 0.0548], ["Si", 0.3333, 1.0, 0.0543], ["Si", 0.166, 0.1658, 0.0544], ["Si", 0.3325, 0.4996, 0.0534], ["Si", 0.5004, 0.8333, 0.0541], ["Si", 0.4989, 0.3331, 0.0539], ["Si", 0.6666, 0.6659, 0.0534], ["Si", 0.8327, 0.0001, 0.0541], ["Si", 0.6659, 0.1657, 0.0544], ["Si", 0.8339, 0.4988, 0.0539], ["Si", 0.9992, 0.8322, 0.0544], ["Si", 1.0, 0.332, 0.0545], ["C", 0.1667, 0.5, 0.0679], ["C", 0.3333, 0.8333, 0.0679], ["C", 0.1667, 1.0, 0.0679], ["C", 0.3333, 0.3333, 0.0679], ["C", 0.5, 0.6667, 0.0679], ["C", 0.5, 0.1667, 0.0679], ["C", 0.6667, 0.5, 0.0679], ["C", 0.8333, 0.8333, 0.0679], ["C", 0.6667, 1.0, 0.0679], ["C", 0.8333, 0.3333, 0.0679], ["C", 0.0, 0.6667, 0.0679], ["C", 0.0, 0.1667, 0.0679], ["Si", 0.1667, 0.5, 0.1088], ["Si", 0.3333, 0.8333, 0.1088], ["Si", 0.1667, 1.0, 0.1088], ["Si", 0.3333, 0.3333, 0.1088], ["Si", 0.5, 0.6667, 0.1088], ["Si", 0.5, 0.1667, 0.1088], ["Si", 0.6667, 0.5, 0.1088], ["Si", 0.8333, 0.8333, 0.1088], ["Si", 0.6667, 1.0, 0.1088], ["Si", 0.8333, 0.3333, 0.1088], ["Si", 0.0, 0.6667, 0.1088], ["Si", 0.0, 0.1667, 0.1088], ["C", 0.1667, 0.6667, 0.1224], ["C", 0.3333, 0.0, 0.1224], ["C", 0.1667, 0.1667, 0.1224], ["C", 0.3333, 0.5, 0.1224], ["C", 0.5, 0.8333, 0.1224], ["C", 0.5, 0.3333, 0.1224], ["C", 0.6667, 0.6667, 0.1224], ["C", 0.8333, 0.0, 0.1224], ["C", 0.6667, 0.1667, 0.1224], ["C", 0.8333, 0.5, 0.1224], ["C", 0.0, 0.8333, 0.1224], ["C", 0.0, 0.3333, 0.1224], ["Si", 0.1667, 0.6667, 0.1631], ["Si", 0.3333, 0.0, 0.1631], ["Si", 0.1667, 0.1667, 0.1631], ["Si", 0.3333, 0.5, 0.1631], ["Si", 0.5, 0.8333, 0.1631], ["Si", 0.5, 0.3333, 0.1631], ["Si", 0.6667, 0.6667, 0.1631], ["Si", 0.8333, 0.0, 0.1631], ["Si", 0.6667, 0.1667, 0.1631], ["Si", 0.8333, 0.5, 0.1631], ["Si", 0.0, 0.8333, 0.1631], ["Si", 0.0, 0.3333, 0.1631], ["C", 1.0, 0.5, 0.1766], ["C", 0.1667, 0.8333, 0.1766], ["C", 0.0, 0.0, 0.1766], ["C", 0.1667, 0.3333, 0.1766], ["C", 0.3333, 0.6667, 0.1766], ["C", 0.3333, 0.1667, 0.1766], ["C", 0.5, 0.5, 0.1766], ["C", 0.6667, 0.8333, 0.1766], ["C", 0.5, 1.0, 0.1766], ["C", 0.6667, 0.3333, 0.1766], ["C", 0.8333, 0.6667, 0.1766], ["C", 0.8333, 0.1667, 0.1766], ["Si", 1.0, 0.5, 0.2175], ["Si", 0.1667, 0.8333, 0.2175], ["Si", 0.0, 0.0, 0.2175], ["Si", 0.1667, 0.3333, 0.2175], ["Si", 0.3333, 0.6667, 0.2175], ["Si", 0.3333, 0.1667, 0.2175], ["Si", 0.5, 0.5, 0.2175], ["Si", 0.6667, 0.8333, 0.2175], ["Si", 0.5, 1.0, 0.2175], ["Si", 0.6667, 0.3333, 0.2175], ["Si", 0.8333, 0.6667, 0.2175], ["Si", 0.8333, 0.1667, 0.2175], ["C", 0.1667, 0.6667, 0.2311], ["C", 0.3333, 0.0, 0.2311], ["C", 0.1667, 0.1667, 0.2311], ["C", 0.3333, 0.5, 0.2311], ["C", 0.5, 0.8333, 0.2311], ["C", 0.5, 0.3333, 0.2311], ["C", 0.6667, 0.6667, 0.2311], ["C", 0.8333, 0.0, 0.2311], ["C", 0.6667, 0.1667, 0.2311], ["C", 0.8333, 0.5, 0.2311], ["C", 0.0, 0.8333, 0.2311], ["C", 0.0, 0.3333, 0.2311], ["H", 0.1667, 0.6667, 0.2542], ["H", 0.3333, 0.0, 0.2542], ["H", 0.1667, 0.1667, 0.2542], ["H", 0.3333, 0.5, 0.2542], ["H", 0.5, 0.8333, 0.2542], ["H", 0.5, 0.3333, 0.2542], ["H", 0.6667, 0.6667, 0.2542], ["H", 0.8333, 0.0, 0.2542], ["H", 0.6667, 0.1667, 0.2542], ["H", 0.8333, 0.5, 0.2542], ["H", 0.0, 0.8333, 0.2542], ["H", 0.0, 0.3333, 0.2542], ["O", 0.0894, 0.3943, 0.7652], ["Zr", 0.2612, 0.417, 0.7916], ["La", 0.2768, 0.4934, 0.9314], ["O", 0.4891, 0.2433, 0.8618], ["La", 0.1169, 0.9475, 0.663], ["La", 0.7811, 0.0643, 0.8148], ["O", 0.7597, 0.2293, 0.7807], ["La", 0.4841, 0.3922, 0.7293], ["O", 0.1662, 0.8331, 0.9655], ["O", 0.8444, 0.8025, 0.6823], ["O", 0.241, 0.1506, 0.6993], ["La", 0.9456, 0.3895, 0.6622], ["O", 0.1227, 0.3926, 0.8828], ["O", 0.8267, 0.1833, 0.9646], ["O", 0.3418, 0.7529, 0.8496], ["O", 0.8383, 0.1782, 0.6274], ["O", 0.1974, 0.6673, 0.9072], ["O", 0.1671, 0.5064, 0.82], ["O", 0.9927, 0.0045, 0.6292], ["O", 0.6684, 0.3287, 0.6274], ["La", 0.3272, 0.7833, 0.7933], ["O", 0.4892, 0.4971, 0.9618], ["O", 0.7528, 0.6936, 0.8756], ["Zr", 0.9152, 0.2056, 0.8767], ["O", 0.161, 0.9845, 0.9091], ["O", 0.556, 0.7669, 0.6795], ["O", 0.078, 0.6775, 0.7698], ["Zr", 0.1237, 0.1117, 0.9363], ["O", 0.6797, 0.6258, 0.7463], ["La", 0.687, 0.0162, 0.9312], ["O", 0.4336, 0.3724, 0.7795], ["O", 0.2042, 0.5443, 0.6775], ["La", 0.077, 0.9574, 0.7957], ["O", 0.1381, 0.1904, 0.7876], ["O", 0.8408, 0.6438, 0.9638], ["O", 0.0229, 0.5338, 0.625], ["O", 0.5321, 0.9939, 0.8159], ["O", 0.1603, 0.3477, 0.6273], ["La", 0.7545, 0.2242, 0.7297], ["Zr", 0.1568, 0.5816, 0.8633], ["Zr", 0.5291, 0.1608, 0.6532], ["O", 0.3456, 0.1676, 0.6304], ["O", 0.4491, 0.9873, 0.9099], ["Zr", 0.6636, 0.6587, 0.6567], ["O", 0.9133, 0.4643, 0.7153], ["O", 0.6694, 0.827, 0.6275], ["O", 0.9893, 0.9842, 0.9659], ["O", 0.3394, 0.6935, 0.9637], ["O", 0.6722, 0.8384, 0.9636], ["O", 0.5306, 0.2024, 0.7415], ["La", 0.9454, 0.4618, 0.7986], ["O", 0.8013, 0.8532, 0.8083], ["O", 0.509, 0.0007, 0.6271], ["La", 0.2773, 0.2723, 0.86], ["O", 0.4956, 0.6806, 0.9073], ["O", 0.8554, 0.2859, 0.8425], ["La", 0.3957, 0.9925, 0.8616], ["O", 0.1872, 0.8359, 0.6277], ["La", 0.684, 0.6587, 0.9318], ["La", 0.5295, 0.2062, 0.7938], ["O", 0.4105, 0.4841, 0.8329], ["La", 0.5625, 0.7368, 0.8623], ["Zr", 0.2997, 0.8288, 0.9378], ["La", 0.7975, 0.0138, 0.6647], ["La", 0.2996, 0.9788, 0.7291], ["O", 0.003, 0.2196, 0.6858], ["La", 0.7361, 0.4417, 0.8636], ["O", 0.1292, 0.7749, 0.6974], ["O", 0.9528, 0.0794, 0.9092], ["La", 0.8634, 0.4333, 0.9397], ["O", 0.561, 0.4826, 0.6821], ["O", 0.7249, 0.9882, 0.8679], ["O", 0.3879, 0.8134, 0.7379], ["O", 0.7159, 0.4557, 0.8114], ["O", 0.0526, 0.5059, 0.9671], ["O", 0.3812, 0.9995, 0.6781], ["O", 0.3105, 0.1521, 0.9643], ["La", 0.2838, 0.3676, 0.668], ["O", 0.3071, 0.9909, 0.7815], ["La", 0.4797, 0.231, 0.9273], ["La", 0.627, 0.6041, 0.7969], ["O", 0.4129, 0.6254, 0.7773], ["La", 0.1726, 0.5674, 0.7282], ["La", 0.9163, 0.6969, 0.7244], ["O", 0.053, 0.9383, 0.7439], ["La", 0.591, 0.7869, 0.7289], ["O", 0.6498, 0.317, 0.9652], ["O", 0.8103, 0.6569, 0.6282], ["O", 0.1934, 0.997, 0.8431], ["O", 0.7907, 0.2503, 0.904], ["O", 0.1539, 0.2996, 0.9637], ["O", 0.4883, 0.9906, 0.9641], ["La", 0.9794, 0.9109, 0.8732], ["O", 0.0144, 0.1249, 0.8491], ["O", 0.4891, 0.5186, 0.6279], ["O", 0.9937, 0.6047, 0.8525], ["O", 0.6926, 0.1846, 0.6786], ["La", 0.3314, 0.7739, 0.6605], ["O", 0.6768, 0.45, 0.9117], ["La", 0.0681, 0.1649, 0.7316], ["O", 0.7813, 0.0173, 0.7267], ["O", 0.2851, 0.4146, 0.7225], ["O", 0.2987, 0.2913, 0.9111]]}, "definitions": "The barrier for holes is the channel's valence edge less the insulator's, and that for electrons is the insulator's conduction edge less the channel's. By our own rule, the glass's valence edge passes over one filled level for every 20 anions, which in oxides usually puts it 0.2 to 0.7 eV under the highest, and with nitrogen can put it further. Its conduction edge passes over up to as many empty levels that are spread over fewer than ten atoms.", "notes_on_the_results": {"caveats": ["Half or more of this design's stacks partly crystallised, so its mean barriers aren't those of a wholly amorphous insulator."]}, "run_times": ["r²SCAN and HSE06 on the channel's crystal (8 atoms): 8 s on 16 vCPUs (Intel Xeon).", "melt, quench and vibrations of the glass with PET-MAD, 6 runs (91 atoms): 1,679 to 1,784 s each on 4 vCPUs (AMD EPYC).", "r²SCAN relaxation of the glass in the DFT code, 6 runs (91 atoms): 136 to 759 s each on 16 vCPUs (AMD EPYC, Intel Xeon).", "levels of the glass in the DFT code, once with HSE06 and twice with dielectric-dependent PBE0, 6 runs (91 atoms): 269 to 463 s each on 16 vCPUs (AMD EPYC, Intel Xeon).", "melt and quench of the insulator on the channel with PET-MAD, 10 runs (271 atoms): 779 to 1,864 s each on 16 vCPUs (AMD EPYC, Intel Xeon).", "r²SCAN relaxation of the stack in the DFT code, 10 runs (367 atoms): 236 to 747 s each on 16 vCPUs (AMD EPYC, Intel Xeon)."]}